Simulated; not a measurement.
{"material": "amorphous SiO₂", "defect": "Ca in place of Si", "method": "These results are calculated by density functional theory, in the hybrid HSE06 unless a key names another functional. The film is modelled by 6 periodic cells, with no surface, which were chosen from 12 for a low energy, a wide gap and few dangling bonds. First the learned potential PET-MAD-S 1.6 quenched them from the melt at about 80 K/ps, with springs to keep hot anions from pairing. r²SCAN then aged each by keeping whichever of over 100 local disturbances lowered it, and r²SCAN+rVV10 relaxed it to zero stress. Plain r²SCAN then relaxed its atoms once more. Each site is a random Si atom of a cell. The film only relaxes about the defect, and isn't melted or annealed with it, so an impurity that was there during growth may be bonded otherwise. Our plane-wave PAW DFT code relaxed each charge at fixed volume and spin, first in r²SCAN (500 eV) from distorted starts and from the neighbouring charges' structures, and then in HSE06 (450 eV) from the best of those, at the k-point (¼, ¼, ¼), with Γ too for the band edges. Spin–orbit coupling and zero-point motion are left out. Charged cells have Kumagai and Oba's correction, and vertical levels that of Gake et al., both in our own code, with the film's dielectric constants from perturbation theory in r²SCAN, at Γ in one to three of its cells.", "known_error": "In our tests, mostly on vacancies, H and main-group guests in oxides and nitrides, a site's thermodynamic level in HSE06 moved by 0.05 eV in VASP at the same structures (root mean square), by 0.2 in a cell four times as large, and by 0.2 with 60% more starts, which moved a mean of six sites by 0.1. Most hardly moved, and a few by 1 eV or more. Those starts moved HSE06's vertical levels by 0.4 eV, and formation energies in both HSE06 and r²SCAN by 0.2, apart from two sites in Si₃N₄. Where we compared them, HSE06's gaps of such cells lay from about 1.5 eV under measured ones (SiO₂ and AlN) to about 1 over (Nb₂O₅), so whether a level near an edge is in a real film's gap isn't settled.", "check_against_measurements": "In HSE06, eleven vertical levels in amorphous oxides were 0.9 eV from measured absorption, photoemission and detrapping energies (root mean square), which misses our bar of 0.6, though an absorption also has the attraction that these leave out. The error in a change was 1.2 eV, against 2.1 for predicting none. HSE06's thermodynamic levels in two silicate glasses failed against redox potentials in melts: under 80% of pairs were in order, and changes were worse than predicting none. A melt compensates each charge and these cells don't, and the errors follow the defect's charge, by about 1 eV for each unit.", "warnings": ["Some of these results are doubtful; see the notes after them."], "definitions": "A level is the Fermi level at which two relaxed charges are equal in energy, whatever barrier lies between them. A vertical level keeps the atoms of its first charge, and has no attraction between electron and hole. Each method's edges are its own highest filled and lowest empty levels of the same cell with nothing added. They can be tail states, and they and the film's own traps can lie on the miscoordinated atoms that a fast quench leaves. U is the level at which a charge gains an electron less that at which it loses one. It is given only at sites where every carrier is on or beside the defect, and the spin on the Ca changes in both steps with no bond between anions made or broken, so its mean needn't be the difference of the mean levels. A carrier counts as spread if under about half of it lies in a sphere of 15 atoms' volume. So small a cell can't hold a shallow, hydrogen-like state. A state with no unpaired electron is spin-restricted. Each method has its own state of each charge, which is the lowest that it found, except that one with a spread carrier has to be 0.7 eV lower to count, and one with a carrier trapped elsewhere 0.5 eV. Charges that weren't tried can be lower, as the film itself can trap further carriers. A bond is any contact within 0.45 Å of the covalent radii's sum that no third atom bridges at over 80°. Formation energies have the Fermi level at the method's own valence edge, and exchange atoms with fcc Ca and Si. They leave out what the glass itself gained, where undoing the defect shows a gain. If the Ca held all the change, its formal valence would be the charge plus 4. An atom's spin or share is that in its Voronoi cell.", "charges_tried": ["0", "−1", "−2"], "site": "5 of 6", "place_angstrom": [-0.37, 5.43, 8.9], "bonds_of_the_Si_that_was_there_in_r2scan": "O at 1.63, O at 1.63, O at 1.64, O at 1.64 Å", "the_host_cells_atoms_by_number_of_bonds_in_r2scan": {"O": {"2": 72}, "Si": {"4": 36}}, "structure_before_relaxing_made_from_the_r2scan_host": {"lattice_angstrom": [[11.877, -0.06, -0.297], [-0.068, 11.385, -0.465], [-0.317, -0.476, 11.243]], "positions_angstrom": {"O1": [5.76, 6.25, 10.24], "O2": [6.48, -0.36, 7.38], "O3": [9.84, 4.15, 0.96], "O4": [4.8, 6.81, 7.69], "O5": [5.25, 3.54, -0.12], "O6": [11.4, 9.49, 7.95], "O7": [1.22, 1.02, 10.57], "O8": [0.94, 4.47, 8.99], "O9": [3.06, 2.71, 9.34], "O10": [4.76, 6.53, 3.7], "O11": [6.75, 5.13, 1.15], "O12": [8.39, 1.08, 6.36], "O13": [3.46, 5.29, 9.33], "O14": [11.2, 0.19, 5.59], "O15": [4.84, 10.05, 8.8], "O16": [8.43, 9.53, -0.23], "O17": [0.31, 7.93, 6.27], "O18": [10.52, 5.15, 7.31], "O19": [1.69, 4.62, 3.09], "O20": [1.73, 10.85, 5.32], "O21": [11.64, 9.66, 3.37], "O22": [7.74, 4.56, 10.16], "O23": [7.79, 10.16, 4.8], "O24": [3.38, 1.71, 6.04], "O25": [1.14, 8.69, 1.66], "O26": [3.09, -0.08, 7.99], "O27": [7.16, 10.96, 9.42], "O28": [11.54, 10.78, 1.01], "O29": [11.13, 3.67, 3.34], "O30": [5.88, 9.14, 3.41], "O31": [1.48, 3.14, 5.09], "O32": [8.21, 7.13, 0.59], "O33": [2.55, 6.49, 1.58], "O34": [5.38, 1.32, 9.15], "O35": [4.0, 4.14, 4.92], "O36": [0.9, 0.68, 3.74], "O37": [10.39, 8.42, 1.27], "O38": [9.08, 2.22, 2.79], "O39": [0.43, 2.06, 1.6], "O40": [10.5, 5.2, 9.89], "O41": [5.85, 4.47, 8.34], "O42": [8.43, 3.48, 5.41], "O43": [0.14, 6.98, 8.76], "O44": [8.76, 6.06, 5.4], "O45": [2.18, 11.55, 1.0], "O46": [9.72, 10.61, 9.69], "O47": [0.37, 5.49, 5.24], "O48": [2.37, 10.06, 9.78], "O49": [11.27, 2.87, 10.47], "O50": [2.61, 6.65, 6.09], "O51": [4.87, 4.12, 2.52], "O52": [2.78, 4.05, 7.15], "O53": [8.74, 4.79, 3.16], "O54": [9.83, 7.63, 7.18], "O55": [2.08, 3.88, 0.6], "O56": [8.58, 0.67, 0.89], "O57": [3.46, 8.61, 2.96], "O58": [8.94, 10.24, 7.17], "O59": [8.21, 9.15, 2.38], "O60": [2.93, 8.65, 7.65], "O61": [7.23, 0.16, 3.11], "O62": [4.5, 8.36, 5.51], "O63": [6.49, 4.88, 4.53], "O64": [12.04, 5.45, 0.88], "O65": [10.86, 0.6, 8.24], "O66": [10.53, 2.55, 6.63], "O67": [8.22, 3.13, 7.99], "O68": [8.02, 5.79, 7.86], "O69": [1.38, 7.4, 3.87], "O70": [1.12, 1.52, 7.31], "O71": [4.06, 1.26, -0.15], "O72": [6.72, 2.42, 1.75], "Si73": [2.38, 0.64, 6.76], "Si74": [1.17, 6.89, 5.38], "Si75": [8.08, 4.83, 4.62], "Si76": [5.0, 4.93, 3.92], "Si77": [8.91, 2.57, 6.63], "Si78": [0.38, 11.02, 4.43], "Si79": [1.68, 5.13, 1.58], "Si80": [2.34, -0.01, 11.17], "Si81": [4.96, 5.73, 8.9], "Si82": [11.41, 1.22, 6.86], "Si83": [0.97, 2.71, 0.21], "Si84": [2.16, 7.78, 2.51], "Si85": [0.64, 4.23, 4.26], "Si86": [2.52, 4.12, 8.73], "Si87": [3.27, 9.99, 8.44], "Si88": [7.87, 1.35, 2.16], "Si89": [11.62, 9.34, 1.76], "Si90": [11.41, 7.98, 7.39], "Si91": [5.91, 3.77, 1.33], "Si92": [10.19, 10.55, 8.15], "Si93": [8.62, 11.03, -0.79], "Si94": [7.47, 4.44, 8.57], "Si95": [5.99, -0.18, 8.91], "Si96": [4.7, 8.15, 3.91], "Si97": [9.28, 6.15, 6.92], "Si98": [3.75, 7.59, 6.74], "Si99": [9.73, 3.69, 2.53], "Si100": [0.83, 0.6, 2.14], "Si101": [4.27, 1.99, 10.14], "Si102": [7.25, 6.03, -0.09], "Si103": [7.87, 10.96, 6.2], "Si104": [8.8, 8.56, 1.0], "Si105": [10.65, 4.21, 11.17], "Si106": [7.23, 10.04, 3.3], "Si107": [2.95, 3.27, 5.77], "Ca108": [-0.37, 5.43, 8.9]}}, "gap_in_hse06_ev": 7.45, "gap_in_r2scan_ev": 6.3, "levels": [{"charges": "0/−1", "above_valence_edge_in_hse06_ev": 2.46, "below_conduction_edge_in_hse06_ev": 4.99, "above_valence_edge_in_r2scan_ev": 1.48, "notes_on_hse06": ["Here the spin changes on the atoms beside the Ca, and hardly on the Ca itself."]}, {"charges": "−1/−2", "above_valence_edge_in_hse06_ev": 3.52, "below_conduction_edge_in_hse06_ev": 3.93, "above_valence_edge_in_r2scan_ev": 2.68, "notes_on_hse06": ["Here the spin changes on the atoms beside the Ca, and hardly on the Ca itself."]}], "vertical_levels": [{"from_charge": "0", "to_charge": "−1", "above_valence_edge_in_hse06_ev": 7.73, "below_conduction_edge_in_hse06_ev": -0.28, "notes_on_hse06": ["Here it lies within the conduction band."]}, {"from_charge": "−1", "to_charge": "−2", "above_valence_edge_in_hse06_ev": 5.39, "below_conduction_edge_in_hse06_ev": 2.06}, {"from_charge": "−2", "to_charge": "−1", "above_valence_edge_in_hse06_ev": 2.16, "below_conduction_edge_in_hse06_ev": 5.29}], "states_in_hse06": [{"charge": "0", "unpaired_electrons": 0, "carriers": "on or beside the defect", "lowest_of_the_charges_tried_at_fermi_levels": "below 2.46 eV", "formation_energy_in_r2scan_ev": 4.45, "bonds_of_the_added_Ca": "O at 2.09, O at 2.20, O at 2.34, O at 2.35, O at 2.35, O at 2.51, O at 2.80 Å", "new_bonds_between_anions": ["O18–O43 at 1.47 Å"], "other_minima": [{"uncorrected_energy_over_this_in_hse06_ev": 0.24, "unpaired_electrons": 2}, {"uncorrected_energy_over_this_in_hse06_ev": 0.3, "unpaired_electrons": 0, "carriers": "some trapped elsewhere in the film"}, {"uncorrected_energy_over_this_in_hse06_ev": 0.6, "unpaired_electrons": 2}], "unpaired_electrons_tried_in_either_method": [0, 2], "starts": {"HSE06": 5, "r²SCAN": 24}, "largest_force_ev_per_angstrom": 0.041, "relaxed_positions_of_atoms_that_moved_over_0.15_angstrom": {"O2": [6.47, -0.58, 7.43], "O3": [9.82, 4.03, 1.08], "O4": [4.67, 6.85, 7.76], "O5": [5.44, 3.44, -0.16], "O6": [11.15, 9.15, 7.97], "O7": [1.3, 1.2, 10.45], "O8": [1.32, 3.93, 9.16], "O9": [3.56, 2.47, 9.1], "O10": [5.07, 6.44, 3.71], "O12": [8.22, 1.24, 6.76], "O13": [3.68, 5.09, 9.46], "O14": [11.27, 0.31, 5.5], "O15": [4.76, 9.9, 8.81], "O16": [8.76, 9.56, 0.03], "O17": [0.23, 8.09, 6.01], "O18": [10.31, 5.61, 6.73], "O20": [1.81, 10.95, 5.17], "O22": [7.65, 4.65, 10.28], "O23": [7.86, 10.47, 4.79], "O24": [3.43, 1.78, 5.89], "O25": [1.28, 8.75, 1.64], "O26": [3.28, -0.1, 7.79], "O27": [7.2, 10.32, 9.41], "O29": [11.13, 3.53, 3.44], "O30": [6.01, 9.1, 3.55], "O31": [1.42, 3.29, 5.28], "O32": [8.15, 7.19, 0.78], "O34": [5.76, 1.03, 9.38], "O35": [3.86, 4.24, 4.79], "O36": [0.88, 0.77, 3.58], "O37": [10.53, 8.27, 1.46], "O39": [0.3, 2.01, 1.39], "O40": [10.11, 5.29, 10.14], "O41": [6.06, 4.71, 8.26], "O42": [8.58, 3.46, 5.49], "O43": [-0.74, 6.53, 7.87], "O44": [7.97, 6.01, 5.42], "O45": [2.12, 11.58, 0.83], "O47": [0.26, 5.61, 5.09], "O48": [2.24, 10.2, 9.57], "O49": [11.19, 3.02, 10.46], "O51": [4.7, 4.11, 2.36], "O52": [3.09, 4.08, 7.18], "O53": [8.79, 4.72, 3.28], "O54": [9.47, 7.93, 6.38], "O56": [8.39, 0.77, 0.71], "O57": [3.68, 8.47, 2.85], "O59": [8.38, 9.14, 2.58], "O60": [2.82, 8.68, 7.53], "O61": [7.21, 0.09, 2.98], "O62": [4.46, 8.22, 5.48], "O63": [6.39, 4.27, 4.33], "O65": [11.15, 0.36, 8.2], "O66": [10.58, 2.49, 6.89], "O67": [8.53, 3.55, 8.08], "O68": [8.14, 6.19, 8.07], "O69": [1.53, 7.45, 3.81], "Si73": [2.5, 0.68, 6.64], "Si75": [7.91, 4.62, 4.6], "Si76": [4.97, 4.82, 3.79], "Si77": [8.94, 2.65, 6.8], "Si78": [0.44, 11.14, 4.31], "Si80": [2.33, 0.09, 11.04], "Si82": [11.55, 1.15, 6.87], "Si83": [0.93, 2.81, 0.1], "Si86": [2.82, 3.88, 8.77], "Si90": [11.01, 8.0, 6.87], "Si94": [7.63, 4.75, 8.69], "Si95": [6.07, -0.51, 8.99], "Si96": [4.84, 8.05, 3.9], "Si97": [8.85, 6.47, 6.66], "Si100": [0.77, 0.6, 1.99], "Si101": [4.56, 1.8, 10.14], "Si102": [7.2, 6.14, 0.03], "Si104": [8.94, 8.51, 1.21], "Si105": [10.51, 4.32, 11.29], "Ca108": [-0.68, 4.38, 8.79]}}, {"charge": "−1", "unpaired_electrons": 1, "carriers": "on or beside the defect", "lowest_of_the_charges_tried_at_fermi_levels": "above 2.46 eV and below 3.52 eV", "formation_energy_in_r2scan_ev": 5.93, "correction_included_in_hse06_ev": 0.29, "bonds_of_the_added_Ca": "O at 2.11, O at 2.25, O at 2.25, O at 2.42, O at 2.43, O at 2.77 Å", "atoms_with_most_spin": [{"atom": "O40", "spin": 0.83, "from_the_added_atom_angstrom": 2.8, "bonds": "Si at 1.66, Ca at 2.77 Å"}, {"atom": "O22", "spin": 0.12, "from_the_added_atom_angstrom": 4.3, "bonds": "Si at 1.63, Si at 1.64 Å"}], "other_minima": [{"uncorrected_energy_over_this_in_hse06_ev": 0.49, "unpaired_electrons": 1}], "unpaired_electrons_tried_in_either_method": [1], "starts": {"HSE06": 4, "r²SCAN": 11}, "largest_force_ev_per_angstrom": 0.015, "relaxed_positions_of_atoms_that_moved_over_0.15_angstrom": {"O2": [6.65, -0.31, 7.36], "O3": [9.84, 3.91, 1.1], "O4": [4.61, 6.68, 7.82], "O5": [5.43, 3.45, -0.11], "O6": [11.15, 9.06, 8.16], "O7": [1.48, 1.19, 10.32], "O8": [1.38, 3.46, 9.46], "O9": [3.75, 2.38, 9.05], "O10": [5.0, 6.47, 3.69], "O12": [8.74, 1.24, 6.73], "O13": [3.52, 5.0, 9.54], "O14": [11.29, 0.48, 5.38], "O15": [4.85, 9.96, 8.59], "O16": [8.74, 9.63, 0.02], "O18": [9.77, 4.63, 6.85], "O19": [1.51, 4.62, 3.11], "O20": [1.81, 11.11, 4.9], "O21": [11.67, 9.91, 3.22], "O22": [7.73, 4.65, 10.32], "O23": [7.89, 10.56, 4.72], "O24": [3.45, 1.84, 5.9], "O25": [1.27, 8.83, 1.67], "O26": [3.26, -0.22, 7.58], "O27": [7.21, 10.21, 9.32], "O28": [11.55, 10.79, 0.77], "O29": [11.06, 3.51, 3.49], "O30": [5.98, 9.11, 3.58], "O31": [1.38, 3.25, 5.23], "O32": [8.14, 7.22, 0.74], "O34": [5.93, 1.03, 9.48], "O35": [3.8, 4.32, 4.89], "O36": [0.76, 0.97, 3.37], "O37": [10.53, 8.37, 1.39], "O38": [9.08, 1.96, 2.75], "O39": [0.39, 2.13, 1.03], "O40": [9.87, 5.37, 10.34], "O42": [8.34, 3.24, 5.42], "O43": [0.14, 6.59, 8.44], "O44": [8.06, 5.95, 5.39], "O45": [2.13, 11.62, 0.76], "O46": [9.69, 10.77, 9.59], "O47": [0.21, 5.58, 5.21], "O48": [2.39, 10.21, 9.53], "O49": [11.19, 3.17, 10.29], "O51": [4.66, 4.13, 2.41], "O53": [8.68, 4.57, 3.24], "O54": [9.8, 7.31, 6.84], "O56": [8.27, 0.79, 0.6], "O57": [3.56, 8.52, 3.05], "O58": [9.03, 10.17, 7.05], "O59": [8.34, 9.11, 2.57], "O61": [7.14, 0.03, 2.88], "O62": [4.56, 8.16, 5.59], "O63": [6.3, 4.32, 4.37], "O65": [11.2, 0.21, 8.08], "O66": [10.77, 2.55, 6.99], "O67": [8.23, 3.21, 8.18], "O68": [7.9, 5.92, 8.03], "O70": [1.27, 1.45, 7.25], "O71": [4.25, 1.14, -0.14], "O72": [6.69, 2.48, 1.92], "Si73": [2.49, 0.68, 6.52], "Si75": [7.86, 4.54, 4.62], "Si77": [9.12, 2.89, 6.81], "Si78": [0.39, 11.34, 4.13], "Si80": [2.43, 0.08, 10.99], "Si81": [4.91, 5.66, 9.05], "Si82": [11.55, 1.14, 6.84], "Si83": [1.13, 3.02, -0.3], "Si86": [2.84, 3.69, 8.86], "Si87": [3.29, 9.99, 8.21], "Si88": [7.78, 1.28, 2.06], "Si89": [11.71, 9.44, 1.66], "Si90": [11.33, 7.68, 7.33], "Si92": [10.23, 10.37, 8.11], "Si94": [7.46, 4.51, 8.71], "Si95": [6.18, -0.45, 8.89], "Si96": [4.81, 8.07, 3.98], "Si97": [8.92, 6.0, 6.77], "Si98": [3.67, 7.47, 6.76], "Si99": [9.68, 3.46, 2.65], "Si100": [0.74, 0.76, 1.76], "Si101": [4.69, 1.76, 10.19], "Si102": [7.2, 6.12, 0.06], "Si103": [8.06, 11.16, 6.21], "Si104": [8.93, 8.56, 1.18], "Si105": [10.49, 4.2, 11.33], "Ca108": [-0.38, 4.54, 8.58]}}, {"charge": "−2", "unpaired_electrons": 0, "lowest_of_the_charges_tried_at_fermi_levels": "above 3.52 eV", "formation_energy_in_r2scan_ev": 8.61, "correction_included_in_hse06_ev": 1.41, "bonds_of_the_added_Ca": "O at 2.15, O at 2.27, O at 2.29, O at 2.29, O at 2.43, O at 2.58 Å", "unpaired_electrons_tried_in_either_method": [0], "starts": {"HSE06": 2, "r²SCAN": 8}, "largest_force_ev_per_angstrom": 0.033, "relaxed_positions_of_atoms_that_moved_over_0.15_angstrom": {"O2": [6.66, -0.32, 7.35], "O3": [9.82, 4.01, 1.05], "O4": [4.57, 6.73, 7.81], "O5": [5.41, 3.45, -0.09], "O6": [11.19, 9.05, 8.13], "O7": [1.48, 1.17, 10.34], "O8": [1.36, 3.46, 9.47], "O9": [3.73, 2.39, 9.07], "O10": [5.0, 6.47, 3.69], "O11": [6.61, 5.22, 1.3], "O12": [8.74, 1.23, 6.72], "O13": [3.5, 5.02, 9.53], "O14": [11.3, 0.47, 5.4], "O15": [4.86, 9.94, 8.58], "O16": [8.74, 9.6, 0.01], "O17": [0.21, 8.07, 6.13], "O18": [9.76, 4.61, 6.88], "O20": [1.82, 11.06, 4.97], "O21": [11.68, 9.87, 3.25], "O22": [7.53, 4.53, 10.33], "O23": [7.9, 10.53, 4.72], "O24": [3.44, 1.84, 5.89], "O25": [1.27, 8.81, 1.65], "O26": [3.29, -0.16, 7.63], "O27": [7.22, 10.23, 9.31], "O28": [11.56, 10.78, 0.82], "O29": [11.1, 3.53, 3.41], "O30": [5.97, 9.13, 3.56], "O31": [1.39, 3.27, 5.23], "O32": [8.13, 7.2, 0.7], "O34": [5.9, 1.03, 9.47], "O35": [3.83, 4.32, 4.92], "O36": [0.83, 0.9, 3.41], "O37": [10.51, 8.35, 1.4], "O38": [9.11, 2.02, 2.7], "O39": [0.46, 2.1, 1.11], "O40": [10.02, 5.29, 10.13], "O42": [8.37, 3.23, 5.4], "O43": [0.29, 6.59, 8.29], "O44": [8.08, 5.94, 5.42], "O45": [2.16, 11.55, 0.77], "O46": [9.71, 10.73, 9.58], "O47": [0.2, 5.59, 5.15], "O48": [2.41, 10.19, 9.53], "O49": [11.2, 3.07, 10.36], "O51": [4.66, 4.09, 2.44], "O53": [8.72, 4.61, 3.24], "O54": [9.82, 7.29, 6.88], "O56": [8.29, 0.78, 0.6], "O57": [3.57, 8.51, 3.0], "O58": [9.04, 10.16, 7.04], "O59": [8.31, 9.09, 2.54], "O60": [2.84, 8.65, 7.52], "O61": [7.19, 0.05, 2.89], "O62": [4.54, 8.18, 5.56], "O63": [6.34, 4.34, 4.36], "O65": [11.22, 0.2, 8.09], "O66": [10.76, 2.54, 7.02], "O67": [8.16, 3.2, 8.15], "O68": [7.89, 5.91, 8.06], "O70": [1.27, 1.46, 7.26], "O71": [4.25, 1.13, -0.14], "O72": [6.71, 2.49, 1.91], "Si73": [2.49, 0.69, 6.55], "Si75": [7.9, 4.55, 4.62], "Si77": [9.12, 2.9, 6.82], "Si78": [0.41, 11.29, 4.17], "Si80": [2.43, 0.06, 11.0], "Si81": [4.88, 5.68, 9.03], "Si82": [11.55, 1.15, 6.86], "Si83": [1.13, 3.0, -0.26], "Si86": [2.81, 3.71, 8.87], "Si87": [3.3, 10.0, 8.21], "Si90": [11.37, 7.67, 7.29], "Si92": [10.25, 10.35, 8.1], "Si94": [7.43, 4.5, 8.73], "Si95": [6.18, -0.45, 8.88], "Si97": [8.92, 5.98, 6.81], "Si98": [3.64, 7.49, 6.74], "Si99": [9.72, 3.53, 2.57], "Si100": [0.78, 0.72, 1.8], "Si101": [4.67, 1.77, 10.19], "Si102": [7.15, 6.09, 0.04], "Si103": [8.07, 11.15, 6.21], "Si104": [8.92, 8.52, 1.16], "Si105": [10.49, 4.29, 11.22], "Ca108": [-0.48, 4.64, 8.77]}}], "notes_on_the_results": {"warnings": ["HSE06 often shares a hole between two O in silica, as at five of our six sites of Al there, where spin resonance finds it on one."]}}